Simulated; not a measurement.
{"formula": "La2Ga2Al", "space_group": "P4/mbm", "property": "plasma frequency and Fermi velocity", "method": {"name": "r²SCAN", "program": "The DFT code and BoltzTraP2 26.3.1", "known_error": "In our tests on 28 metals, its plasma frequencies missed the measured ones by 13% in the median and were mostly too high, most of all in the magnets Fe and FeSn, at 1.7 and 2.6 times the measured."}, "notes": ["BoltzTraP2 interpolated the bands from 210 irreducible k-points. The sums over the Fermi surface are at 300 K, without spin–orbit coupling. The plasma frequency is Drude's, unscreened. All electrons are taken to have one mean free path λ, which isn't calculated. Correlations that make electrons heavier are left out."], "values": {"plasma_frequency_eV": 2.89, "rms_fermi_velocity_1e5_m_per_s": 3.29, "resistivity_times_mean_free_path_1e-16_ohm_m2": 20.9, "lowest_plasma_frequency_eV": 2.81, "highest_plasma_frequency_eV": 3.05, "resistivity_times_mean_free_path_along_best_axis_1e-16_ohm_m2": 18.7, "resistivity_times_mean_free_path_along_worst_axis_1e-16_ohm_m2": 22.1}, "structure": {"cell": {"a": 7.273, "c": 4.764}, "sites": [["La", "4g", 0.1743, 0.6743, 0], ["Ga", "4h", 0.3728, 0.8728, 0.5], ["Al", "2b", 0, 0, 0.5]], "relaxed_in": "r²SCAN", "starting_structure": "a calculated one from the Alexandria database"}, "ground_state": {"method": "r²SCAN", "program": "dft", "energy_above_hull_meV_per_atom": 76, "magnetic_order": "none"}, "notes_on_the_results": {"notes": ["The plasma frequency is 2.81 eV in the ab plane and 3.05 along c, with a root mean square of 2.89. On their own k-mesh, these sums have 0.75 states per eV and atom at the Fermi level.", "The resistivity times λ is 22.1 × 10⁻¹⁶ Ω m² in the ab plane and 18.7 along c, with a harmonic mean of 20.9.", "The remaining notes are on the crystal's structure and ground state.", "Another structure of this formula, one from Alexandria in space group C2/m, lies 49 meV per atom below the crystal."]}, "run_times": {"this_property": ["r²SCAN single point with band energies (10 atoms, 180 k-points, bands at 42 k-points): 21 s on 4 vCPUs (Intel Xeon).", "r²SCAN single point with band energies, 4 runs (10 atoms, 180 k-points): from 7 s (bands at 96 k-points) to 38 s (bands at 320 k-points) on 16 vCPUs, summing to 87 s.", "BoltzTraP2, band interpolation and Boltzmann transport, 3 runs (10 atoms, 7 bands): from 4 s (42 irreducible k-points) to 4 s (210 irreducible k-points) on 4 vCPUs (AMD EPYC), summing to 12 s.", "Together these used 25 vCPU-minutes."]}}